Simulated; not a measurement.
{"formula": "Sr3Au6Ge2Si", "space_group": "P-3m1", "property": "Mössbauer parameters", "of": {"nucleus": "197Au"}, "method": {"name": "r²SCAN", "program": "dft", "known_error": "Those of linear gold(I) were 11 to 38% too small, and those of square-planar gold(III) up to 1.9 mm/s off, most of all where the measured one is near zero."}, "notes": ["Spin–orbit coupling is left out, which can move the gradients at and beside Au. In our tests it moved some heavy elements' by next to nothing, and Bi's in Bi₂Se₃ by over half.", "The line was fitted to shifts from −1.47 to +2.45 mm/s, so one outside that range may be further off."], "structure": {"cell": {"a": 6.603, "c": 7.89}, "sites": [["Sr", "1a", 0, 0, 0], ["Sr", "2d", "1/3", "2/3", 0.3037], ["Au", "6i", 0.1787, 0.8213, 0.67], ["Ge", "2d", "1/3", "2/3", 0.8991], ["Si", "1b", 0, 0, 0.5]], "relaxed_in": "r²SCAN", "starting_structure": "a calculated one from the Alexandria database"}, "values": {"sites": {"Au": {"isomer_shift_mm_per_s": null, "quadrupole_splitting_mm_per_s": -3.72, "Vzz_1e21_V_per_m2": -35.1, "asymmetry": 0.03, "Vzz_axis": "along its bonds to Ge and Si"}}}, "ground_state": {"method": "r²SCAN", "program": "dft", "energy_above_hull_meV_per_atom": 106, "magnetic_order": "none"}, "notes_on_the_results": {"notes": ["The parameters are for atoms at rest. Velocities are for the γ ray of 77.3 keV. The splitting has the sign of eQVzz, for the ground level's tabulated quadrupole moment Q of +547 mb (Stone, IAEA, INDC(NDS)-0833, 2021).", "At Au the isomer shift comes out as +4.87 mm/s.", "By Löwdin's projections in the DFT code, Au's d orbitals hold 9.66 electrons, and dxy + dx²−y² − (dxz + dyz)/2 − dz² is +0.12, with z along the axis of Vzz. These counts move charge from anions to cations, so they compare only between sites with like neighbours, and to about 0.03 electron. A positive imbalance makes Vzz more positive, but uneven p orbitals, which aren't counted, often outweigh it.", "The isomer shift is against a source in Pt, from the density at the nucleus by a straight line that is fitted to the measured shifts of 12 sites. It misses those by nearly a fifth of their range, so the shift isn't given as a value."]}, "run_times": {"this_property": ["r²SCAN single point with electric field gradients (12 atoms, 800 k-points): 72 s on 4 vCPUs (Intel Xeon).", "r²SCAN single point with electric field gradients on a coarser k-mesh as a check (12 atoms, 448 k-points): 68 s on 4 vCPUs (Intel Xeon).", "r²SCAN single point (12 atoms, 448 k-points): 18 s on 16 vCPUs (Intel Xeon).", "Together these used 14 vCPU-minutes."]}}